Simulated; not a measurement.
{"formula": "C32H36Br2N4", "space_group": "P-1", "property": "electric field gradients and quadrupole couplings", "method": {"name": "r²SCAN+rVV10", "program": "dft", "known_error": "In our tests on 74 crystals, 83 quadrupole couplings of various elements lay typically 10% from the measured ones, and within 25% four times in five, though small ones can be far off."}, "notes": ["The gradients are for atoms at rest. Vzz is the tensor's principal value of largest size. A coupling is the size of eQVzz/h, for the isotope's tabulated quadrupole moment Q (Stone, IAEA, INDC(NDS)-0833, 2021). A site's number counts its element's sites in the structure's order.", "Our tests had no ²H, and no ¹⁴N in a molecule. Where water or a CH₃, NH₃ or NH₄ group turns, a measured coupling is an average, and can be far smaller."], "caution": "Some of these results are doubtful; see the notes after them.", "structure": {"cell": {"a": 5.19, "b": 10.454, "c": 12.898, "alpha": 72.72, "beta": 83.3, "gamma": 81.1}, "sites": [["C", "2i", 0.0302, 0.0906, 0.2368], ["C", "2i", 0.0539, 0.2982, 0.6306], ["C", "2i", 0.0688, 0.2393, 0.5422], ["C", "2i", 0.0656, 0.1232, 0.3357], ["C", "2i", 0.099, 0.705, 0.9192], ["C", "2i", 0.1037, 0.778, 0.628], ["C", "2i", 0.1032, 0.7273, 0.5402], ["C", "2i", 0.1191, 0.5513, 0.2492], ["C", "2i", 0.1528, 0.5942, 0.3492], ["C", "2i", 0.1591, 0.2823, 0.013], ["C", "2i", 0.1692, 0.8411, 0.8428], ["C", "2i", 0.2278, 0.9892, 0.2316], ["C", "2i", 0.2584, 0.2322, 0.6931], ["C", "2i", 0.3431, 0.4478, 0.2281], ["C", "2i", 0.3795, 0.9616, 0.3245], ["C", "2i", 0.3996, 0.1335, 0.6447], ["H", "2i", 0.0667, 0.4903, 0.7401], ["H", "2i", 0.0915, 0.6361, 0.8703], ["H", "2i", 0.1064, 0.6404, 0.1785], ["H", "2i", 0.1533, 0.2167, 0.9615], ["H", "2i", 0.1606, 0.5054, 0.421], ["H", "2i", 0.1909, 0.9084, 0.8912], ["H", "2i", 0.2037, 0.3808, 0.9605], ["H", "2i", 0.2627, 0.6489, 0.5333], ["H", "2i", 0.2582, 0.6597, 0.9728], ["H", "2i", 0.2638, 0.7325, 0.6792], ["H", "2i", 0.303, 0.2486, 0.7673], ["H", "2i", 0.3206, 0.238, 0.0651], ["H", "2i", 0.3232, 0.4201, 0.1544], ["H", "2i", 0.3442, 0.6305, 0.34], ["H", "2i", 0.3596, 0.8246, 0.7991], ["H", "2i", 0.3267, 0.0844, 0.499], ["H", "2i", 0.3507, 0.3555, 0.2961], ["H", "2i", 0.47, 0.5121, 0.7819], ["N", "2i", 0.2803, 0.1423, 0.554], ["N", "2i", 0.2772, 0.0453, 0.3852], ["Br", "2i", 0.29, 0.9066, 0.1186]], "relaxed_in": "r²SCAN+rVV10", "starting_structure": "a measured one from the Crystallography Open Database"}, "values": {"sites": {"C1": {"Vzz_1e21_V_per_m2": 2.09, "asymmetry": 0.23}, "C2": {"Vzz_1e21_V_per_m2": 2.48, "asymmetry": 0.35}, "C3": {"Vzz_1e21_V_per_m2": -2.37, "asymmetry": 0.43}, "C4": {"Vzz_1e21_V_per_m2": 2.01, "asymmetry": 0.85}, "C5": {"Vzz_1e21_V_per_m2": 0.64, "asymmetry": 0.8}, "C6": {"Vzz_1e21_V_per_m2": 2.69, "asymmetry": 0.1}, "C7": {"Vzz_1e21_V_per_m2": 2.26, "asymmetry": 0.14}, "C8": {"Vzz_1e21_V_per_m2": -0.62, "asymmetry": 0.8}, "C9": {"Vzz_1e21_V_per_m2": 0.58, "asymmetry": 0.52}, "C10": {"Vzz_1e21_V_per_m2": 0.48, "asymmetry": 0.3}, "C11": {"Vzz_1e21_V_per_m2": -0.77, "asymmetry": 0.97}, "C12": {"Vzz_1e21_V_per_m2": 3.16, "asymmetry": 0.7}, "C13": {"Vzz_1e21_V_per_m2": 1.95, "asymmetry": 0.56}, "C14": {"Vzz_1e21_V_per_m2": 0.39, "asymmetry": 0.3}, "C15": {"Vzz_1e21_V_per_m2": 1.53, "asymmetry": 0.87}, "C16": {"Vzz_1e21_V_per_m2": -2.35, "asymmetry": 0.4}, "H1": {"Vzz_1e21_V_per_m2": 2.75, "asymmetry": 0.03, "isotope": "2H", "quadrupole_coupling_size_MHz": 0.19, "highest_NQR_line_MHz": 0.144}, "H2": {"Vzz_1e21_V_per_m2": 2.74, "asymmetry": 0.03, "isotope": "2H", "quadrupole_coupling_size_MHz": 0.189, "highest_NQR_line_MHz": 0.143}, "H3": {"Vzz_1e21_V_per_m2": 2.75, "asymmetry": 0.02, "isotope": "2H", "quadrupole_coupling_size_MHz": 0.19, "highest_NQR_line_MHz": 0.144}, "H4": {"Vzz_1e21_V_per_m2": 2.78, "asymmetry": 0.02, "isotope": "2H", "quadrupole_coupling_size_MHz": 0.192, "highest_NQR_line_MHz": 0.145}, "H5": {"Vzz_1e21_V_per_m2": 2.68, "asymmetry": 0.03, "isotope": "2H", "quadrupole_coupling_size_MHz": 0.185, "highest_NQR_line_MHz": 0.14}, "H6": {"Vzz_1e21_V_per_m2": 2.7, "asymmetry": 0.03, "isotope": "2H", "quadrupole_coupling_size_MHz": 0.186, "highest_NQR_line_MHz": 0.141}, "H7": {"Vzz_1e21_V_per_m2": 2.81, "asymmetry": 0.02, "isotope": "2H", "quadrupole_coupling_size_MHz": 0.194, "highest_NQR_line_MHz": 0.147}, "H8": {"Vzz_1e21_V_per_m2": 2.84, "asymmetry": 0.1, "isotope": "2H", "quadrupole_coupling_size_MHz": 0.196, "highest_NQR_line_MHz": 0.152}, "H9": {"Vzz_1e21_V_per_m2": 2.73, "asymmetry": 0.02, "isotope": "2H", "quadrupole_coupling_size_MHz": 0.188, "highest_NQR_line_MHz": 0.142}, "H10": {"Vzz_1e21_V_per_m2": 2.88, "asymmetry": 0.1, "isotope": "2H", "quadrupole_coupling_size_MHz": 0.199, "highest_NQR_line_MHz": 0.154}, "H11": {"Vzz_1e21_V_per_m2": 2.99, "asymmetry": 0.06, "isotope": "2H", "quadrupole_coupling_size_MHz": 0.207, "highest_NQR_line_MHz": 0.158}, "H12": {"Vzz_1e21_V_per_m2": 2.79, "asymmetry": 0.02, "isotope": "2H", "quadrupole_coupling_size_MHz": 0.193, "highest_NQR_line_MHz": 0.146}, "H13": {"Vzz_1e21_V_per_m2": 2.82, "asymmetry": 0.02, "isotope": "2H", "quadrupole_coupling_size_MHz": 0.195, "highest_NQR_line_MHz": 0.147}, "H14": {"Vzz_1e21_V_per_m2": 2.66, "asymmetry": 0.04, "isotope": "2H", "quadrupole_coupling_size_MHz": 0.183, "highest_NQR_line_MHz": 0.139}, "H15": {"Vzz_1e21_V_per_m2": 2.72, "asymmetry": 0.02, "isotope": "2H", "quadrupole_coupling_size_MHz": 0.188, "highest_NQR_line_MHz": 0.142}, "H16": {"Vzz_1e21_V_per_m2": 2.19, "asymmetry": 0.21, "isotope": "2H", "quadrupole_coupling_size_MHz": 0.151, "highest_NQR_line_MHz": 0.121}, "H17": {"Vzz_1e21_V_per_m2": 2.77, "asymmetry": 0.03, "isotope": "2H", "quadrupole_coupling_size_MHz": 0.191, "highest_NQR_line_MHz": 0.145}, "H18": {"Vzz_1e21_V_per_m2": 2.8, "asymmetry": 0.02, "isotope": "2H", "quadrupole_coupling_size_MHz": 0.193, "highest_NQR_line_MHz": 0.146}, "N1": {"Vzz_1e21_V_per_m2": -4.2, "asymmetry": 0.96, "isotope": "14N", "quadrupole_coupling_size_MHz": 2.08, "highest_NQR_line_MHz": 2.05}, "N2": {"Vzz_1e21_V_per_m2": -5.8, "asymmetry": 0.64, "isotope": "14N", "quadrupole_coupling_size_MHz": 2.86, "highest_NQR_line_MHz": 2.61}, "Br": {"Vzz_1e21_V_per_m2": 74.8, "asymmetry": 0.08, "Vzz_axis": "towards a neighbouring C", "isotope": "79Br", "quadrupole_coupling_size_MHz": 558, "highest_NQR_line_MHz": 279}}}, "ground_state": {"method": "r²SCAN+rVV10", "program": "dft", "energy_above_hull_meV_per_atom": 172, "magnetic_order": "none"}, "notes_on_the_results": {"notes": ["By Löwdin's projections, Br's p orbital along the axis of Vzz holds 1.20 electrons, and the two across it 1.93 each on average. These counts move charge from anions to cations, so they compare only between sites with like neighbours, and to about 0.03 electron. In our tests such counts followed large changes of a gradient, but not always those of about 10%.", "Where the asymmetry is near 1, Vzz's sign and axis say little.", "The remaining notes are on the crystal's structure and ground state.", "In our tests on crystals of molecules, so narrow a gap in r²SCAN+rVV10 was typically 25 to 40% narrower than HSE06's, which may itself be too narrow."]}, "run_times": {"this_property": ["r²SCAN+rVV10 single point with electric field gradients (74 atoms, 72 k-points): 57 s on 16 vCPUs (Intel Xeon).", "r²SCAN+rVV10 single point (74 atoms, 72 k-points): 68 s on 16 vCPUs (Intel Xeon).", "Together these used 33 vCPU-minutes."]}}